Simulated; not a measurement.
{"formula": "FeCo2", "space_group": "P-3m1", "property": "band gap", "method": {"name": "HSE06, without phonons or spin–orbit coupling", "program": "dft", "known_error": "In our tests HSE06 closed several narrow gaps, of up to 0.3 eV, and an optical one of 0.75 eV. A zero can also be false where the real crystal has a lower symmetry."}, "notes": ["The remaining notes are on the crystal's structure and ground state.", "r²SCAN puts the magnetic metals Cr, Fe and Co too low in energy beside many of their compounds, so one that has been made can seem unstable, most of all where that element is among its competing phases.", "r²SCAN can give a metal moments that are too large, or that the real one lacks, and can choose the wrong order."], "caution": "The crystal's structure or ground state is in some doubt; see the notes after the results.", "values": {"band_gap_eV": 0.0}, "structure": {"cell": {"a": 3.992, "c": 4.891}, "sites": [["Fe", "2d", "1/3", "2/3", 0.1689], ["Co", "1a", 0, 0, 0], ["Co", "1b", 0, 0, 0.5], ["Co", "2d", "1/3", "2/3", 0.6682]], "relaxed_in": "r²SCAN", "starting_structure": "a calculated one from the Alexandria database"}, "ground_state": {"method": "r²SCAN", "program": "dft", "energy_above_hull_meV_per_atom": 22, "band_gap_eV": 0.0, "magnetic_order": "ferromagnetic"}, "notes_on_the_results": {"notes": ["Neither spin has a gap at the Fermi level in HSE06.", "HSE06's result is from a start with a U on the d or f orbitals (but none in the result), which ends 2 meV per atom below the usual start, with no atom moved.", "The remaining notes are on the crystal's structure and ground state.", "Another structure of this formula, one from Alexandria in space group P4/mmm, lies 10 meV per atom below the crystal."]}, "run_times": {"this_property": ["HSE06 single point with band energies (6 atoms, 288 k-points, bands at 9 k-points, spin-polarised): 5.2 min on 16 vCPUs (AMD EPYC).", "HSE06 single point (6 atoms, 288 k-points, spin-polarised): 31 s on 16 vCPUs (AMD EPYC).", "HSE06 single point with band energies (6 atoms, 288 k-points, bands at 9 k-points, spin-polarised): 60 s on 16 vCPUs (AMD EPYC).", "Together these used 1.8 vCPU-hours."]}}